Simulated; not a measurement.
{"formula": "Ca2Pd4InGe3", "space_group": "P-4m2", "property": "Bader charges", "method": {"name": "r²SCAN, with Bader's analysis of the density", "program": "our DFT code", "known_error": "In our tests on over 100 crystals, our DFT code's and VASP's mean charges of an element differed by 0.01 e in the median, and by about 0.3 e at most, in perchlorates, where our DFT code's match a calculation with all the electrons."}, "notes": ["Sites are numbered by element in the order of the structure's list, and are given only where an element's atoms differ by 0.05 e or more.", "A Bader charge is not an oxidation state: in a salt it's usually smaller, and in an alloy it also counts how the atoms share the space.", "Our own script averages the atoms' charges, and gives any maximum of the density on a bond between two like atoms of a non-metal or metalloid to those atoms.", "Electrons between the atoms, as in an electride, count as an atom's unless the density has a maximum there."], "values": {"mean_charges_e": {"Ca": 1.45, "Pd": -0.77, "In": 0.4, "Ge": -0.07}, "charges_of_unlike_sites_e": {"Pd1": -0.6, "Pd2": -0.59, "Pd3": -0.94, "Ge1": -0.2, "Ge2": -0.01}, "mean_basin_volumes_Å3": {"Ca": 14.1, "Pd": 22.1, "In": 19.9, "Ge": 19.4}}, "structure": {"cell": {"a": 4.273, "c": 10.667}, "sites": [["Ca", "2g", 0, 0.5, 0.2415], ["Pd", "1a", 0, 0, 0], ["Pd", "1b", 0.5, 0.5, 0], ["Pd", "2g", 0, 0.5, 0.6484], ["In", "1c", 0.5, 0.5, 0.5], ["Ge", "1d", 0, 0, 0.5], ["Ge", "2g", 0, 0.5, 0.8768]], "relaxed_in": "r²SCAN", "starting_structure": "a calculated one from the Alexandria database"}, "ground_state": {"method": "r²SCAN", "program": "our DFT code", "energy_above_hull_meV_per_atom": 39, "magnetic_order": "none"}, "run_times": {"this_property": ["Our DFT code, r²SCAN single point with Bader charges (10 atoms, 432 k-points): 48 s on 4 vCPUs (AMD EPYC)."]}}